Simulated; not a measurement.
{"formula": "Sr2Zn4Ge3Si", "space_group": "P-4m2", "property": "relaxed structure and formation energy", "method": {"name": "r²SCAN", "program": "dft", "known_error": "On alloys and other crystals with few anions or none in our tests, it missed measured formation enthalpies by 0.05 eV per atom and volumes by 1.5% on average. Its competing phases and elements may have used any of our builds. Put on one zero, their energies agreed within 0.13 meV per atom in nine of ten, but about one magnetic run in fifty ended in another state."}, "notes": ["A learned potential took the relaxation's first steps, and DFT finished it. No distortion of lower symmetry was looked for, except any that an order of spins or orbitals brings, so the crystal may be unstable against one.", "The hull is built from a list of measured and predicted phases of these elements, in the same method. Most of those were relaxed by a learned potential and then loosely by DFT, which in a few left the potential's cell as it was.", "The states at the Fermi level are averaged over about 0.1 eV.", "A label such as Zn1 counts that element's sites, in the structure's order.", "Our list of phases has no other structure of this formula, so none was compared."], "structure": {"cell": {"a": 4.324, "c": 10.63}, "sites": [["Sr", "2g", 0, 0.5, 0.2505], ["Zn", "1a", 0, 0, 0], ["Zn", "1b", 0.5, 0.5, 0], ["Zn", "2g", 0, 0.5, 0.6304], ["Ge", "1c", 0.5, 0.5, 0.5], ["Ge", "2g", 0, 0.5, 0.8652], ["Si", "1d", 0, 0, 0.5]], "relaxed_in": "r²SCAN", "before_relaxation": {"source": "a calculated one from the Alexandria database", "space_group": "P-4m2", "cell": {"a": 4.36, "c": 10.772}, "sites": [["Sr", "2g", 0, 0.5, 0.2513], ["Zn", "1a", 0, 0, 0], ["Zn", "1b", 0.5, 0.5, 0], ["Zn", "2g", 0, 0.5, 0.6303], ["Ge", "1c", 0.5, 0.5, 0.5], ["Ge", "2g", 0, 0.5, 0.865], ["Si", "1d", 0, 0, 0.5]]}}, "values": {"formation_energy_eV_per_atom": -0.391, "energy_above_hull_meV_per_atom": 20, "cohesive_energy_eV_per_atom": 2.97, "band_gap_eV": 0.0, "states_at_fermi_level_per_eV_per_atom": 0.2, "unenhanced_sommerfeld_coefficient_mJ_per_K2_per_mol_of_atoms": 0.48, "density_g_per_cm3": 5.7, "volume_Å3_per_atom": 19.88, "magnetic_order": "none", "dimensions_of_bonding": 3, "is_polar": false, "nearest_neighbours_Å": {"Zn–Ge": 2.5, "Zn–Si": 2.57, "Sr–Ge": 3.3}, "neighbours": {"Sr": "6 Ge (4 at 3.30 and 2 at 3.42 Å), 8 Zn (4 at 3.31 and 4 at 3.43 Å) and 2 Si at 3.42 Å [1 more Ge at 4.10 Å]", "Zn1 and Zn2": "4 Ge at 2.59 Å, 4 Zn at 3.06 Å and 4 Sr at 3.43 Å", "Zn3": "3 Ge (1 at 2.50 and 2 at 2.57 Å), 2 Si at 2.57 Å and 4 Sr at 3.31 Å", "Ge1": "4 Zn at 2.57 Å, 4 Si at 3.06 Å and 4 Sr at 3.42 Å [distorted cuboctahedron]", "Ge2": "5 Zn (1 at 2.50 and 4 at 2.59 Å) and 4 Sr at 3.30 Å", "Si": "4 Zn at 2.57 Å, 4 Ge at 3.06 Å and 4 Sr at 3.42 Å [distorted cuboctahedron]"}, "lowest_mixture_of_other_formulas": [{"formula": "SrZn2Ge2", "space_group": "P4/nmm", "share_of_atoms": 0.539, "formation_energy_eV_per_atom": -0.422, "structure_is_by_analogy": true}, {"formula": "SrZnGe", "space_group": "P6_3/mmc", "share_of_atoms": 0.253, "formation_energy_eV_per_atom": -0.63, "structure_is_by_analogy": true}, {"formula": "Sr4Zn51", "space_group": "R-3", "share_of_atoms": 0.108, "formation_energy_eV_per_atom": -0.219, "structure_is_from": "the Materials Project"}, {"formula": "Si", "share_of_atoms": 0.1}], "energy_above_that_mixture_meV_per_atom": 20}, "notes_on_the_results": {"notes": ["The formation energy is relative to fcc Sr (ferromagnetic in r²SCAN, unlike the real metal; the moments lower that metal by about 8 meV per Sr atom), hcp Zn, diamond Ge and diamond Si.", "No lower state came from starting with parallel spins.", "Its electrons could fill whole bands, but these overlap the next by at least 0.90 eV."]}, "run_times": {"relaxation_and_ground_state": ["The learned potential PET-MAD, first guess at the structure, which DFT may not use (10 atoms): 13 s on 4 vCPUs (Intel Xeon).", "r²SCAN single point, 5 runs (10 atoms): from 14 s (192 k-points, light settings) to 29 s (432 k-points) on 4 vCPUs (AMD EPYC), summing to 1.7 min.", "r²SCAN relaxation (10 atoms, 196 k-points, 6 steps): 10 s on 16 vCPUs (AMD EPYC).", "r²SCAN single point with band energies (10 atoms, 256 k-points, bands at 115 k-points): 14 s on 16 vCPUs (AMD EPYC).", "Together these used 14 vCPU-minutes."]}}